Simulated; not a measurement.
{"property": "binding energies and charge levels of a defect pair", "host": "zinc-blende GaAs", "formula": "GaAs", "space_group": "F-43m", "defect": "Sn on a site of Ga next to a vacancy of Ga", "symbol": "Sn_Ga–v_Ga", "method": "The defects' values and the gaps are calculated by DFT, and not measured. The main ones are the hybrid HSE06's, with r²SCAN's beside them where those were obtained. The program is the DFT code, a plane-wave PAW code, at 420 eV, with one mean-value k-point in each supercell. In every functional the cell is held at r²SCAN's lattice, and the host's sites and the distances between them are r²SCAN's. At each charge r²SCAN relaxed many starts in the small cell (sites, bonds made or broken, spins and random moves), and the best of those in the main cell. HSE06 then relaxed the best few at the charges that might be stable, with further starts where a carrier might settle on one atom. In the main cell the lowest states' energies add r²SCAN's change from that k-point to a 2×2×2 mesh. Charged cells have Kumagai and Oba's correction (Phys. Rev. B 89, 195205), by our own code, with the static permittivity. Band edges are the perfect crystal's in the same functional, a hybrid's from a coarse mesh plus r²SCAN's change to a fine one, and they aren't shifted to the measured gap. As a check of the size, r²SCAN's lowest structures were relaxed again in the large cell. There is no spin–orbit coupling, dispersion term or vibrational energy. Each run's spin is collinear and fixed. Open shells with no net spin were tried only on dangling bonds in a covalent crystal, or where some moments had turned over by themselves. Holes on separate anions were mostly tried only with parallel spins, so their net spin is undecided.", "known_error": "Against 60 measured levels of pairs, most of them in Si and none a deep one in an oxide, this method's HSE06 missed by 0.09 eV on average and by at most 0.42, so close levels or spins may be in the wrong order, and 14 of the 60 came out metastable or at or beyond a band's edge. Against 18 measured binding energies HSE06 missed by 0.21 eV on average and by at most 0.74, nearly always binding too strongly. Other functionals' values weren't checked against measurements. Levels in wide-gap oxides and nitrides are probably less sure, since they move with the share of exact exchange. The large cell moved about 95% of r²SCAN's levels and bindings by 0.09 eV or less, though it tends to move a layered host's further. Searching 61 defects again, with three times the random moves, found a lower state in HSE06 for 5 of them, by 0.2 to 0.5 eV, and at 7 of 183 stable charges.", "definitions": "The two parts are nearest neighbours of their kinds of site, and an interstitial lies beside its partner or on an atom beside it. A binding energy is the separate parts' energy less the pair's, so it's positive where they attract. At a fixed charge the parts share it in the cheapest way that their counted states allow, which may leave a hole (h⁺) or an electron (e⁻) to the crystal. At a given Fermi level each has its own stable charge, and electrons come and go at that level. A neutral defect is the lowest of its neutral state and its charged ones with their carriers given to the crystal, at the band's edge or self-trapped. Each charge has the lowest sites, shape and spin that were found for it, so a level may join states on unlike sites. Levels are thermodynamic. Stable charges, structures and unlabelled values are HSE06's. A level at or just beyond an edge is of a localised state, and may lie inside the real gap, above all where HSE06's is too narrow. Another functional's values are for the same charges, from its own valence band, and may lie outside its own gap. They're left out where no such state was obtained in it, or its lowest isn't counted. A state isn't counted if a carrier has over 30% of its weight spread on the far half of the atoms, so shallow, hydrogen-like levels are missing, and such a donor or acceptor shows as charged across the gap. Nor is one in which the host breaks down at an extreme charge, by joining its anions with more holes than the parts bring or by further atoms leaving their sites, though most that have a milder charge's shape do count, as do most pairs with v_O at +2. Such states weren't searched in full. A state's energy is its cell's less the perfect cell's, with its electrons exchanged at the valence band's top and no reservoir for its atoms. Its nearest atoms are in Å from its middle. An atom's moment is the spin in its share of the cell, which can be a neighbour's dangling bond's. A small v is a vacancy.", "notes_with_values_in_HSE06_unless_they_name_another_method": ["Some of these results are doubtful; see the notes after them."], "band_gap_eV": {"HSE06": 1.35, "r2SCAN": 0.96}, "binding_energies": {"at_fixed_charge": [{"reaction": "Sn_Ga(+1) + v_Ga(-1) → Sn_Ga–v_Ga(0)", "binding_eV": {"HSE06": 0.49, "r2SCAN": 0.49, "r2SCAN_in_the_large_cell": 0.47}}, {"reaction": "Sn_Ga(+1) + v_Ga(-2) → Sn_Ga–v_Ga(-1)", "binding_eV": {"HSE06": 0.7, "r2SCAN": 0.7, "r2SCAN_in_the_large_cell": 0.68}}, {"reaction": "Sn_Ga(+1) + v_Ga(-3) → Sn_Ga–v_Ga(-2)", "binding_eV": {"HSE06": 0.93, "r2SCAN": 0.9, "r2SCAN_in_the_large_cell": 0.88}}], "by_fermi_level_in_HSE06": [{"fermi_level": "the valence band's top", "reaction": "Sn_Ga(+1) + v_Ga(0) + e⁻ → Sn_Ga–v_Ga(0)", "binding_eV": {"HSE06": 0.22}}, {"fermi_level": "mid-gap", "reaction": "Sn_Ga(+1) + v_Ga(-2) + e⁻ → Sn_Ga–v_Ga(-2)", "binding_eV": {"HSE06": 0.91}}, {"fermi_level": "the conduction band's bottom", "reaction": "Sn_Ga(+1) + v_Ga(-3) → Sn_Ga–v_Ga(-2)", "binding_eV": {"HSE06": 0.93}}], "between_neutral_defects_in_HSE06": {"binding_eV": {"HSE06": 1.57}, "with_their_carriers_in_the_crystal": ["Sn_Ga(+1)"]}, "further_apart_in_r2SCAN": {"charge": -2, "about": "Some pairings beyond nearest neighbours, on the nearest pair's kinds of site, each relaxed once at its spin, with no search. A negative energy means that it's bound more strongly.", "pairings": [{"sites_apart_Å": 5.67, "energy_above_the_nearest_pair_eV": {"r2SCAN": 0.27}}]}}, "stable_charges_in_HSE06": [0, -1, -2], "charge_transition_levels": [{"transition": "(0/-1)", "above_valence_band_eV": {"HSE06": 0.25, "r2SCAN": 0.14, "r2SCAN_in_the_large_cell": 0.12}, "below_conduction_band_in_HSE06_eV": 1.09}, {"transition": "(-1/-2)", "above_valence_band_eV": {"HSE06": 0.46, "r2SCAN": 0.34, "r2SCAN_in_the_large_cell": 0.35}, "below_conduction_band_in_HSE06_eV": 0.89}], "parts_alone": {"Sn_Ga": {"stable_charges_in_HSE06": [1], "charge_transition_levels": []}, "v_Ga": {"stable_charges_in_HSE06": [0, -1, -2, -3], "charge_transition_levels": [{"transition": "(0/-1)", "above_valence_band_eV": {"HSE06": 0.27}, "below_conduction_band_in_HSE06_eV": 1.08}, {"transition": "(-1/-2)", "above_valence_band_eV": {"HSE06": 0.46, "r2SCAN": 0.35, "r2SCAN_in_the_large_cell": 0.33}, "below_conduction_band_in_HSE06_eV": 0.89}, {"transition": "(-2/-3)", "above_valence_band_eV": {"HSE06": 0.69, "r2SCAN": 0.54, "r2SCAN_in_the_large_cell": 0.55}, "below_conduction_band_in_HSE06_eV": 0.66}]}}, "states": [{"method": "HSE06, with r²SCAN's change to the finer mesh in its energy", "charge": 0, "stable_for_fermi_levels_eV": [0.0, 0.25], "net_spin_μB": 2, "structure": "One Sn lies on a 4-fold site of Ga, with 4 As at 2.58 to 2.61 Å. A 4-fold site of Ga is empty, 3.90 Å from the Sn. Its largest moments, in μB, are 0.40 on As, 0.33 on As and 0.33 on As.", "energy_eV": {"HSE06": 1542.838}, "of_which_Kumagai_Oba_correction_eV": 0, "nearest_atoms": ["Sn -1.38 1.38 -0.05", "As 0.23 -0.23 -1.26", "As 2.70 -0.11 1.36", "As 0.11 -2.71 1.37", "As 2.72 -2.72 -1.27", "As -2.94 2.94 -1.44", "As 0.03 2.91 1.52", "As -2.91 -0.03 1.52"]}, {"method": "HSE06, with r²SCAN's change to the finer mesh in its energy", "charge": -1, "stable_for_fermi_levels_eV": [0.25, 0.46], "net_spin_μB": 1, "structure": "One Sn lies on a 4-fold site of Ga, with 4 As at 2.58 to 2.61 Å. A 4-fold site of Ga is empty, 3.90 Å from the Sn. Its largest moments, in μB, are 0.46 on As.", "energy_eV": {"HSE06": 1543.092}, "of_which_Kumagai_Oba_correction_eV": 0.113, "nearest_atoms": ["Sn -1.38 1.37 -0.05", "As 0.26 -0.22 -1.24", "As 0.15 -2.60 1.34", "As 2.67 -2.60 -1.21", "As 2.75 -0.04 1.40", "As -2.90 -0.04 1.54", "As -2.94 2.94 -1.44", "As 0.02 2.92 1.52"]}, {"method": "HSE06, with r²SCAN's change to the finer mesh in its energy", "charge": -2, "stable_for_fermi_levels_eV": [0.46, 1.35], "net_spin_μB": 0, "structure": "One Sn lies on a 4-fold site of Ga, with 4 As at 2.58 to 2.62 Å. A 4-fold site of Ga is empty, 3.88 Å from the Sn.", "energy_eV": {"HSE06": 1543.552}, "of_which_Kumagai_Oba_correction_eV": 0.379, "nearest_atoms": ["Sn -1.37 1.37 -0.04", "As 0.24 -0.24 -1.26", "As 2.63 -0.11 1.29", "As 0.11 -2.63 1.29", "As 2.62 -2.62 -1.24", "As 0.04 2.91 1.53", "As -2.91 -0.04 1.53", "As -2.94 2.94 -1.43"]}], "search": {"charges_tried": [-4, -3, -2, -1, 0, 1, 2, 3, 4], "r2SCAN_relaxations_in_the_small_cell": 401, "r2SCAN_relaxations_in_the_main_cell": 64, "HSE06_relaxations": 7}, "host_crystal": {"lattice": "relaxed in r²SCAN", "primitive_cell_Å": ["2.8335 -2.8335 0.0000", "-2.8335 0.0000 -2.8333", "2.8335 2.8335 0.0000"], "atoms_Å": ["Ga 0.0000 0.0000 0.0000", "As 1.4167 -1.4167 -1.4167"], "static_permittivity_in_r2SCAN_xx_yy_zz": [13.6, 13.6, 13.6], "supercells": {"small": {"atoms": 64, "nearest_image_Å": 11.3}, "main": {"atoms": 216, "nearest_image_Å": 17.0, "matrix": [[3, 6, 3], [3, 0, 3], [3, 0, -3]], "k_point": [0.23, -0.23, -0.25]}, "large": {"atoms": 440, "nearest_image_Å": 23.7}}}, "notes_on_the_results": {"notes_with_values_in_HSE06_unless_they_name_another_method": ["In r²SCAN, at some Fermi levels, the atoms of Sn_Ga–v_Ga are lower as another defect of charge +2, which isn't counted. There: One As lies on a 4-fold site of Ga, with 3 As at 2.49 Å. One Sn lies 0.62 Å from a 4-fold site of Ga, with 3 As at 2.67 to 2.71 Å. A 4-fold site of As is empty, 2.31 Å from the As and 1.85 Å from the Sn. Those two atoms are 3.51 Å apart.", "v_Ga(0) has another spin within 0.1 eV, so its spin is undecided.", "In r²SCAN, at some Fermi levels, the atoms of v_Ga are lower as another defect of charge +1, which isn't counted. There: One As lies on a 4-fold site of Ga, with 3 As at 2.49 Å. A 4-fold site of As is empty, 2.30 Å from the As."]}, "run_times": ["search of many r²SCAN relaxations, four at a time, in the small cell, 14 runs (63 to 64 atoms): 808 to 2,692 s each on 16 vCPUs (AMD EPYC).", "r²SCAN relaxation, in the main cell: 72 s on 32 vCPUs (AMD EPYC).", "r²SCAN relaxation, in the main cell, 59 runs: 6 to 21 s each on one H100.", "HSE06 band edges, in the primitive cell (2 atoms): 15 s on 32 vCPUs (AMD EPYC).", "r²SCAN band edges, in the primitive cell, 2 runs (2 atoms): 6 to 25 s each on 32 vCPUs (AMD EPYC).", "HSE06 relaxation, in the main cell, 8 runs: 16 to 76 s each on one H100.", "r²SCAN single point, in the main cell on 2×2×2 k-points: 273 s on 32 vCPUs (AMD EPYC).", "r²SCAN single point, in the main cell on 2×2×2 k-points, 11 runs: 10 to 20 s each on one H100.", "r²SCAN single point, in the main cell, 4 runs: 5 to 7 s each on one H100.", "r²SCAN relaxation, in the large cell, 5 runs: 14 to 55 s each on one H100."]}